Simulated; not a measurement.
{"material": "amorphous Ge₂₈Se₅₃S₁₉", "nominal_atomic_percent": {"Ge": 28.0, "S": 19.0, "Se": 53.0}, "how_its_cells_were_made": "A learned potential (a NEP) cooled 6 melts of about 100 atoms (starting temperature 1200 K) at 0.7 K/ps, under 0.3 GPa, and another, PET-MAD, annealed them. VASP, in r²SCAN+rVV10 without spin, then relaxed each glass's atoms and volume at 0 K. The melts were cooled under a load, which was chosen to bring six trial glasses near their measured densities. So fast a quench leaves more disorder than a real glass has, and the composition may really crystallise or unmix.", "cell": "Number 1 of 6. One cell's values scatter about the glass's.", "atoms_in_the_cell": {"Ge": 28, "S": 19, "Se": 53}, "structure": {"method": "A learned potential's quench, last relaxed in r²SCAN+rVV10 by our DFT code.", "cubic_cell_side_angstrom": 14.438, "positions_angstrom": {"Ge": [[0.8, 7.15, 6.96], [7.51, 4.39, 8.09], [8.67, 4.82, 4.94], [3.17, 3.1, 3.05], [2.09, 2.56, 14.22], [13.33, 12.88, 7.23], [14.0, 11.52, 0.05], [5.59, 5.74, 2.97], [5.93, 0.3, 2.89], [0.21, 1.57, 8.31], [8.21, 11.83, 9.41], [12.34, 4.52, 1.15], [7.28, 10.12, 6.37], [2.63, 7.6, 3.86], [10.2, 12.21, 13.69], [12.36, 9.19, 7.68], [7.89, 4.37, 11.44], [0.26, 4.9, 4.06], [4.39, 8.41, 0.93], [3.7, 0.74, 12.34], [5.18, 9.98, 9.34], [3.46, 8.95, 12.51], [12.86, 12.63, 3.23], [8.74, 14.23, 2.0], [9.73, 5.74, 13.94], [2.06, 4.42, 9.09], [4.98, 2.67, 9.94], [10.22, 8.11, 5.75]], "S": [[4.11, 4.63, 1.69], [5.47, 10.79, 5.22], [3.18, 9.32, 2.56], [6.1, 11.84, 10.15], [2.0, 3.76, 4.83], [4.03, 0.66, 10.14], [14.18, 8.24, 8.61], [8.39, 8.99, 4.79], [9.38, 10.37, 10.63], [2.13, 2.59, 7.82], [10.26, 3.88, 0.67], [7.22, 5.73, 9.83], [3.61, 4.27, 10.71], [11.41, 14.22, 3.9], [8.5, 11.79, 7.19], [1.64, 2.01, 1.89], [0.94, 4.39, 13.63], [7.41, 5.89, 6.42], [12.48, 6.78, 0.93]], "Se": [[14.12, 9.82, 1.71], [4.7, 13.23, 13.14], [9.67, 3.4, 7.98], [9.16, 2.66, 5.79], [1.38, 0.71, 12.93], [4.72, 8.11, 10.73], [8.77, 14.14, 9.73], [10.34, 7.99, 8.12], [13.12, 1.85, 6.52], [4.79, 12.71, 2.41], [10.85, 0.88, 2.08], [6.43, 7.53, 1.67], [3.26, 10.72, 8.16], [4.38, 2.63, 13.63], [13.85, 2.46, 10.37], [4.85, 10.22, 13.96], [7.04, 1.03, 0.91], [7.83, 14.04, 4.17], [11.99, 10.55, 2.35], [6.64, 8.64, 8.06], [14.36, 12.37, 5.12], [2.77, 6.38, 7.99], [10.38, 0.08, 13.12], [1.49, 9.97, 11.62], [14.07, 13.52, 1.37], [4.51, 12.09, 6.72], [13.71, 5.58, 6.11], [1.01, 6.48, 2.5], [4.49, 6.52, 4.91], [14.27, 4.71, 9.85], [10.81, 14.17, 10.84], [6.85, 2.27, 11.35], [10.37, 7.48, 0.95], [11.7, 0.16, 7.3], [10.2, 3.81, 11.21], [3.09, 7.06, 13.92], [0.72, 13.71, 8.54], [4.69, 1.77, 4.29], [10.93, 5.93, 11.9], [12.27, 11.33, 8.72], [9.09, 11.96, 1.36], [7.43, 5.57, 13.43], [12.23, 9.34, 5.34], [12.9, 3.56, 3.24], [3.43, 13.51, 0.72], [7.42, 4.26, 3.01], [12.14, 10.99, 13.09], [13.39, 3.45, 13.73], [8.51, 10.93, 12.59], [1.42, 11.84, 13.02], [5.67, 2.91, 7.69], [1.53, 8.86, 5.51], [10.62, 6.1, 4.55]]}}, "density": {"method": "The volume that VASP's r²SCAN+rVV10 gave after the learned potential's quench.", "known_error": "It was about 4% under the measured density in 32 chalcogenide glasses and films.", "g_per_cm3": 3.77}, "thermal_conductivity": {"method": "Calculated by the harmonic theory of Allen and Feldman, in r²SCAN+rVV10 without spin, by our plane-wave PAW DFT code. That relaxed the cell's atoms again at its volume, to 0.003 eV/Å, and found its force constants by perturbation theory, at 300 eV and Γ. They were interpolated to 4×4×4 wavevectors, with the long-ranged forces of the Born charges. A mode's diffusivity sums its couplings to the others by the heat flux, and we gave that sum's delta function a Gaussian's standard deviation of 0.46 meV, which is four spacings of the lower half of the modes. The modes have Bose–Einstein statistics, and the structure is frozen at every temperature. Anharmonicity, the long free paths of sound waves, any electrons' heat and a film's interfaces are left out.", "known_error": "It usually reads low, and it failed its check on changes. For about 35 chalcogenide glasses and films at room temperature, it gave a median of about 0.75 of the measured value, and 0.6 to 1.15 for eight in ten. Most bulk selenides read about 0.7, as did Ge₂Sb₂Te₅, the best-measured film, while one laboratory's films and two Te-rich glasses mostly read high. It followed the changes among bulk Ge–Ga–Se glasses, but among like tellurides it did worse than assuming none. Other temperatures are unchecked, and many such glasses soften or crystallise below 600 K.", "at_300_k_w_per_m_k": 0.137, "along_x_y_and_z_at_300_k_w_per_m_k": [0.15, 0.11, 0.15], "by_temperature_w_per_m_k": {"100 K": 0.12, "150 K": 0.129, "200 K": 0.133, "250 K": 0.135, "300 K": 0.137, "400 K": 0.138, "500 K": 0.139, "600 K": 0.139}}, "dielectric_response": {"method": "Perturbation theory in r²SCAN+rVV10 by our DFT code, on one shifted k-point, with the ions' part from the harmonic modes at Γ. One soft mode can dominate that part in a cell.", "known_error": "These weren't checked against measurements, and defect levels in a quenched cell's gap can inflate them. In 99 chalcogenide cells the electronic constant was a median 6% above that of a method in VASP, and the static one 9%.", "electronic_dielectric_constant": 5.38, "static_dielectric_constant": 6.81, "mean_born_charges_e": {"Ge": 2.38, "S": -1.28, "Se": -0.79}}, "run_times": ["r²SCAN+rVV10 relaxation, perturbation theory with a field and Allen–Feldman sums in our DFT code (100 atoms): 915 s on 16 vCPUs (AMD EPYC)."]}